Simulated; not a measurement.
{"material": "amorphous C₉₃H₇ at 2.375 g/cm³", "family": "covalent amorphous films", "design": {"base": "C", "second": "H", "second_percent": 7, "third": null, "third_percent": 0, "fourth": null, "fourth_percent": 0, "packing": 71}, "nominal_atomic_percent": {"C": 93.0, "H": 7.0}, "method": "One cell of this glass, which learned potentials quenched from the melt and DFT then relaxed. One cell's values scatter about the glass's. Springs hindered gas molecules from forming while it was hot, and where there is Si they also hinder any O from bonding to C or H. The density is an input. So fast a quench leaves far more dangling bonds than a real film has, and the composition may really crystallise or unmix. VASP then calculated the cells in r²SCAN+rVV10 at one k-point, without spin. A cell counts as relaxed if no force is over 0.15 eV/Å. A learned potential proposes how the ions follow a strain or a field, and directions in which it slides are pinned. That can leave one cell's modulus a fifth too high. The moduli are Voigt's averages, an upper bound. Neighbours are counted within 0.4 Å of the sum of their covalent radii but not across four-membered rings, and their means are over the atoms other than hydrogen. The mean bond length averages each kind of bond's median, and leaves out bonds to hydrogen. The formation energy is from the elements' crystals and molecules, whose runs had their own cutoff and k-meshes, with no correction. The electrons' responses are plain r²SCAN's. The spectrum is of independent electrons on a finer mesh, with the empty bands raised by HSE06's shift. The index is at 633 nm, from ε∞ in a finite field, with that spectrum's dispersion. A defect's absorption can pull a cell's index below √ε∞.", "check_against_measurements": {"summary": "Against measurements on deposited films, at their measured densities, this method's mean error, and its root-mean-square error in a change, were: Young's modulus 15% high and 31% (9 cases, and 4 with no value); index 31% high and 76% (10 cases, and 7 with no value); dielectric constant κ 4% low and 23% (13 cases, and 1 with no value). Over amorphous materials of all sorts, they were 1% high and 2% for 50 bond lengths, and 1% high and 13% for 53 coordination numbers. The index did no better than predicting no change. No formation energy or thermal conductivity was compared.", "properties": {"Young's modulus": {"bar": "missed, with an error in a change of 31%, against a bar of 22% and 143% for predicting no change", "least_change_taken_as_resolved": "37%"}, "dielectric constant κ": {"bar": "missed, with an error in a change of 23%, against a bar of 15% and 40% for predicting no change", "least_change_taken_as_resolved": "27%"}, "mean bond length": {"bar": "missed, with an error in a change of 2.7% among films, against a bar of 2% and 22% for predicting no change", "least_change_taken_as_resolved": "4%"}, "mean coordination number": {"bar": "missed, with an error in a change of 13% (15% among films), against a bar of 10% and 69% for predicting no change", "least_change_taken_as_resolved": "17%"}}, "failed": {"refractive index": "an error in a change of 76%, against a bar of 3.5% and 18% for predicting no change"}}, "atoms_in_the_cell": {"C": 98, "H": 8}, "density_g_per_cm3": 2.375, "youngs_modulus_gpa": 310.104, "mean_coordination": 3.184, "mean_bond_length_angstrom": 1.462, "formation_energy_ev_per_atom": 0.523, "pressure_gpa": 3.182, "bulk_modulus_gpa": 195.494, "shear_modulus_gpa": 125.485, "hse06_gap_between_levels_at_gamma_ev": 1.077, "failures": ["It gave no response to a field. The electrons didn't reach self-consistency."], "structure_from_the_learned_potential": {"cubic_cell_side_angstrom": 9.393, "positions_angstrom": {"C": [[5.945, 0.933, 8.362], [7.592, 3.342, 3.99], [9.178, 5.312, 8.272], [7.199, 6.104, 7.328], [4.243, 1.24, 6.385], [1.297, 3.489, 7.167], [8.451, 8.64, 2.881], [5.297, 1.751, 7.257], [2.211, 6.972, 6.088], [6.31, 1.22, 5.021], [2.926, 5.603, 1.518], [5.541, 8.466, 6.132], [8.802, 6.152, 1.726], [8.981, 4.582, 5.606], [3.801, 4.8, 8.743], [7.663, 6.575, 1.427], [1.31, 3.805, 2.45], [0.64, 3.193, 3.497], [3.574, 2.481, 4.184], [2.878, 7.099, 1.449], [1.405, 4.126, 0.079], [2.61, 6.394, 7.363], [9.027, 7.613, 7.787], [3.92, 7.911, 1.009], [1.488, 7.406, 1.648], [8.104, 3.065, 1.845], [8.625, 3.071, 3.185], [3.748, 3.503, 8.005], [7.167, 4.051, 8.703], [4.3, 5.058, 1.715], [4.35, 0.959, 0.852], [2.619, 2.918, 7.282], [4.316, 0.078, 4.161], [7.981, 0.25, 0.749], [8.874, 7.667, 3.846], [1.134, 8.957, 9.224], [3.792, 1.274, 2.051], [0.699, 0.006, 4.89], [6.34, 2.059, 6.192], [8.572, 3.149, 8.809], [6.8, 8.497, 6.947], [4.368, 1.475, 3.418], [5.854, 1.765, 3.521], [0.877, 3.498, 1.143], [6.204, 3.953, 7.45], [2.342, 1.953, 4.945], [6.025, 6.288, 3.036], [2.405, 9.37, 8.964], [0.76, 6.248, 2.042], [7.521, 0.109, 3.392], [0.423, 6.487, 8.194], [3.055, 8.921, 4.677], [3.534, 9.186, 0.398], [1.186, 2.934, 4.813], [7.705, 7.401, 7.206], [5.09, 0.342, 5.422], [6.323, 6.948, 1.747], [2.44, 5.187, 0.038], [3.892, 5.831, 7.611], [6.266, 3.261, 3.279], [4.624, 7.448, 6.014], [4.064, 3.684, 4.522], [4.844, 6.177, 6.751], [7.022, 0.12, 7.918], [0.52, 7.974, 4.676], [6.93, 3.214, 6.375], [5.708, 1.038, 0.336], [6.64, 0.841, 2.646], [8.89, 8.9, 1.588], [7.809, 5.279, 8.235], [1.824, 6.265, 8.436], [4.866, 4.641, 0.549], [0.469, 3.993, 8.33], [8.157, 0.077, 8.765], [6.926, 6.094, 4.171], [0.745, 8.483, 1.114], [0.936, 6.874, 5.466], [1.832, 5.203, 2.52], [1.966, 0.473, 4.753], [9.358, 8.853, 8.35], [8.211, 6.534, 4.378], [6.746, 0.719, 1.246], [9.207, 5.888, 5.28], [4.997, 3.101, 7.701], [7.615, 0.535, 4.744], [6.076, 5.395, 6.658], [0.686, 3.597, 5.898], [6.726, 3.483, 1.775], [5.064, 5.316, 2.977], [3.244, 7.773, 5.491], [7.587, 4.0, 5.299], [6.427, 5.022, 5.079], [5.337, 4.278, 4.038], [6.24, 4.041, 0.6], [8.961, 2.994, 0.82], [3.051, 1.932, 6.302], [5.387, 7.549, 0.918], [8.851, 0.679, 5.314]], "H": [[2.147, 5.489, 3.526], [2.735, 1.028, 2.126], [8.932, 1.307, 6.19], [3.47, 4.317, 5.176], [8.471, 2.215, 8.261], [5.807, 7.876, 9.367], [2.556, 0.618, 8.108], [4.851, 8.746, 3.543]]}}, "structure_relaxed_by_dft": {"cubic_cell_side_angstrom": 9.393, "positions_angstrom": {"C": [[5.923, 0.914, 8.358], [7.602, 3.302, 3.998], [9.19, 5.317, 8.241], [7.191, 6.103, 7.331], [4.21, 1.203, 6.384], [1.293, 3.462, 7.177], [8.431, 8.625, 2.869], [5.272, 1.727, 7.257], [2.206, 6.972, 6.101], [6.284, 1.206, 5.011], [2.952, 5.617, 1.521], [5.545, 8.44, 6.109], [8.828, 6.15, 1.731], [8.981, 4.576, 5.614], [3.807, 4.799, 8.753], [7.687, 6.565, 1.427], [1.313, 3.827, 2.448], [0.651, 3.188, 3.482], [3.562, 2.487, 4.174], [2.919, 7.131, 1.461], [1.416, 4.149, 0.082], [2.618, 6.384, 7.361], [9.032, 7.628, 7.775], [3.969, 7.918, 0.986], [1.521, 7.414, 1.614], [8.114, 3.075, 1.844], [8.638, 3.053, 3.178], [3.739, 3.491, 8.021], [7.181, 4.049, 8.706], [4.319, 5.065, 1.715], [4.332, 0.989, 0.845], [2.607, 2.909, 7.299], [4.304, 0.061, 4.145], [7.974, 0.275, 0.758], [8.905, 7.649, 3.823], [1.117, 8.931, 9.214], [3.768, 1.25, 2.051], [0.678, 0.01, 4.934], [6.32, 2.048, 6.187], [8.574, 3.155, 8.801], [6.804, 8.496, 6.921], [4.345, 1.46, 3.417], [5.835, 1.748, 3.527], [0.879, 3.519, 1.142], [6.213, 3.932, 7.464], [2.34, 1.958, 4.938], [6.033, 6.296, 3.033], [2.419, 9.392, 8.982], [0.797, 6.253, 1.999], [7.517, 0.103, 3.4], [0.433, 6.5, 8.175], [3.036, 8.909, 4.671], [3.559, 9.194, 0.344], [1.189, 2.953, 4.808], [7.711, 7.402, 7.179], [5.075, 0.314, 5.402], [6.346, 6.951, 1.754], [2.455, 5.206, 0.051], [3.896, 5.822, 7.607], [6.27, 3.23, 3.283], [4.628, 7.42, 5.995], [4.054, 3.696, 4.502], [4.839, 6.149, 6.723], [7.007, 0.106, 7.917], [0.526, 7.969, 4.668], [6.925, 3.195, 6.382], [5.692, 1.057, 0.334], [6.626, 0.825, 2.651], [8.883, 8.927, 1.591], [7.811, 5.292, 8.243], [1.838, 6.282, 8.445], [4.873, 4.635, 0.551], [0.484, 4.004, 8.326], [8.144, 0.095, 8.762], [6.928, 6.107, 4.183], [0.746, 8.515, 1.108], [0.919, 6.878, 5.494], [1.864, 5.225, 2.526], [1.946, 0.474, 4.748], [9.338, 8.877, 8.338], [8.217, 6.526, 4.38], [6.733, 0.723, 1.25], [9.204, 5.883, 5.298], [4.992, 3.087, 7.709], [7.612, 0.536, 4.755], [6.079, 5.38, 6.657], [0.68, 3.588, 5.892], [6.723, 3.471, 1.782], [5.092, 5.312, 2.969], [3.233, 7.773, 5.496], [7.59, 3.98, 5.304], [6.429, 5.011, 5.084], [5.346, 4.27, 4.033], [6.253, 4.045, 0.609], [8.973, 3.002, 0.822], [3.043, 1.917, 6.295], [5.42, 7.568, 0.915], [8.835, 0.681, 5.365]], "H": [[2.169, 5.492, 3.545], [2.721, 0.936, 2.133], [8.9, 1.332, 6.232], [3.459, 4.35, 5.141], [8.487, 2.214, 8.256], [5.857, 7.892, 9.366], [2.461, 0.832, 8.284], [4.816, 8.727, 3.503]]}}, "run_times": ["melt and quenches on learned NEPs in LAMMPS, and an anneal on PET-MAD-S 1.6, 6 runs (102 to 108 atoms): 3,176 to 4,739 s each on 4 vCPUs (AMD EPYC, Intel Xeon).", "r²SCAN+rVV10 relaxation in VASP, 3 runs (102 to 107 atoms): 244 to 1,289 s each on 16 vCPUs (AMD EPYC, Intel Xeon).", "a step, with no result, 3 runs: 25 to 1,725 s each on 16 vCPUs (AMD EPYC, Intel Xeon).", "r²SCAN+rVV10 elastic constants in VASP, 3 runs (102 to 107 atoms): 353 to 582 s each on 16 vCPUs (AMD EPYC, Intel Xeon).", "HSE06 levels in VASP, 3 runs (102 to 107 atoms): 62 to 289 s each on 16 vCPUs (Intel Xeon).", "r²SCAN optical spectrum in VASP, 3 runs (102 to 107 atoms): 175 to 228 s each on 16 vCPUs (Intel Xeon)."]}